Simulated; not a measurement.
{"material": "VB on InAs(001)", "family": "metallic compounds on III–V and II–VI semiconductors", "design": {"semiconductor": "InAs", "face": "(001)", "contact": "VB"}, "name": "VB on InAs(001)", "semiconductor": "InAs", "semiconductor_face": "(001)", "contact": "VB", "contact_structure": "relaxed from COD 2107291", "contact_space_group": "Cmcm", "spin": "none, so any magnetic order is left out", "terminating_element": null, "segregated_element": null, "method": "Periodic cells of alternating semiconductor and contact, each with two interfaces and its own orientation of the contact, which takes the strain. The learned potential PET-MAD chose each cell's endings and arrangement. Our DFT code then relaxed all but the semiconductor's middle in r²SCAN (PAW, 480 eV). A barrier joins r²SCAN's Fermi level to the bulk's HSE06 band edges through the electrostatic potential in that middle, with spin–orbit coupling in the valence edge. It and the interface energy are means of the cell's two interfaces. The interface energy is against the bulk semiconductor and the strained contact, whose strain energy is the learned potential's, at the chemical potentials given, which are in the middle of any range that is left free, and against the pure element for any added atoms. That with no reservoir has each cell at the potentials that favour it least, of those that the two crystals allow. A relaxation has settled once its forces are under 0.12 eV/Å and the next step promises under 0.03 eV, or once they are under 0.35 eV/Å and two steps have gained under 0.03 eV.", "check_against_measurements": {"summary": "This method failed its comparison with measurements on such contacts. Against 47 published barriers of cleanly laid contacts on III–V crystals, nearly all pure metals and two on an antimony-covered face, it was 0.30 eV off (root mean square), and 0.19 eV too low on average. The difference between two contacts on one crystal was 0.22 eV off, which is worse than the 0.17 eV of predicting none, though the difference between two semiconductors under one metal did beat that. These compounds, the ordered alloys and interface energies are unchecked. So these values are this method's, and aren't known to be a real contact's.", "properties": {}}, "notes": ["arsenic's chemical potential is against its layers as r²SCAN relaxed them, which lie much further apart than in grey arsenic", "every interface is clean and at 0 K; the search lets the outer 3 to 4 Å of each crystal mix, which for a reactive metal can take up most or all of the contact, as that may be only 11 Å thick", "the search is short and can miss the lowest arrangement, and the barriers have no image lowering or band bending", "the k-mesh is shifted to leave out the zone's centre, so states at a band's very edge aren't sampled; a negative barrier means that the Fermi level lies in the band, and its size is rough", "VASP supplied the band edges' small steps from the k-mesh to the true extrema, and the spin–orbit shift"], "caution": "Some of these results are doubtful; see the notes after them.", "electron_barrier_eV": -0.34, "hole_barrier_eV": 0.59, "hse06_band_gap_eV": 0.25, "interface_energy_J_per_m2": 1.93, "interface_energy_with_no_reservoir_J_per_m2": 2.67, "values_are": "means over the cells", "cells_without_a_result": 0, "barrier_standard_error_eV": 0.09, "barrier_standard_error_is": "from these cells' scatter", "chemical_potentials_against_the_elements_eV": {"In": -0.39, "As": -0.39, "V": -0.92, "B": -0.92}, "cells": [{"contact_face": "(010)", "contact_strains_percent": [3.3, 0.8], "area_angstrom2": 37.3, "formula": "As19B32In14V32", "electron_barrier_eV": -0.18, "hole_barrier_eV": 0.43, "interface_energy_J_per_m2": 2.0, "k_mesh": [4, 4, 1], "largest_force_eV_per_angstrom": 0.091, "relaxation_settled": true, "thickest_mixed_layer_angstrom": 0.0, "contact_atoms": 64, "contact_atoms_over_3.6_angstrom_from_the_semiconductors": 41, "structure_from_the_learned_potential": {"lattice_angstrom": [[4.319, 4.319, 0.0], [-4.319, 4.319, 0.0], [-2.125, 0.028, 40.453]], "species": ["V", "V", "V", "V", "B", "B", "B", "B", "B", "B", "B", "B", "V", "V", "V", "V", "As", "As", "As", "As", "In", "In", "As", "As", "In", "In", "As", "As", "In", "In", "As", "As", "In", "In", "As", "As", "In", "In", "As", "As", "In", "In", "As", "As", "In", "In", "As", "As", "As", "V", "V", "V", "V", "B", "B", "B", "B", "B", "B", "B", "B", "V", "V", "V", "V", "V", "V", "V", "V", "B", "B", "B", "B", "B", "B", "B", "B", "V", "V", "V", "V", "V", "V", "V", "V", "B", "B", "B", "B", "B", "B", "B", "B", "V", "V", "V", "V"], "cartesian_positions_angstrom": [[1.08, 3.219, -14.636], [3.236, 5.385, -14.636], [1.08, 7.54, -14.634], [-1.084, 5.383, -14.634], [1.081, 5.384, -13.969], [-1.083, 7.538, -13.969], [-1.082, 3.219, -13.965], [-3.239, 5.383, -13.964], [-0.005, 8.621, -13.068], [0.002, 4.302, -13.068], [2.158, 6.461, -13.02], [-2.161, 6.461, -13.02], [2.157, 4.302, -12.322], [-0.002, 6.462, -12.312], [-0.002, 2.143, -12.311], [-2.161, 4.301, -12.305], [0.025, 8.618, -10.861], [-0.028, 4.304, -10.861], [2.16, 6.44, -10.824], [-2.162, 6.482, -10.822], [3.589, 4.314, -8.199], [0.728, 4.314, -8.206], [0.001, 2.156, -6.902], [0.002, 6.471, -6.9], [-2.16, 2.16, -5.344], [2.16, 2.16, -5.344], [-2.16, 4.319, -3.818], [2.16, 4.319, -3.818], [4.319, 4.319, -2.29], [0.0, 4.319, -2.29], [0.0, 2.16, -0.764], [0.0, 6.478, -0.764], [-2.16, 2.16, 0.764], [2.16, 2.16, 0.764], [-2.16, 4.319, 2.29], [2.16, 4.319, 2.29], [4.319, 4.319, 3.818], [0.0, 4.319, 3.818], [0.0, 2.16, 5.344], [0.0, 6.478, 5.344], [2.194, 6.483, 6.862], [-2.196, 6.484, 6.867], [2.158, 4.326, 8.422], [-2.16, 4.321, 8.421], [-0.0, 7.915, 9.74], [-0.002, 5.048, 9.74], [-2.136, 2.166, 12.351], [-4.278, 4.357, 12.403], [0.045, 4.295, 12.404], [0.038, 2.169, 13.867], [-2.123, 4.329, 13.871], [2.191, 4.321, 13.871], [0.027, 6.483, 13.877], [-2.125, 6.485, 14.529], [-2.125, 2.166, 14.566], [-4.285, 4.324, 14.621], [0.034, 4.328, 14.622], [-1.048, 3.243, 15.512], [1.118, 5.409, 15.512], [-3.199, 5.41, 15.52], [-1.051, 7.56, 15.522], [-1.047, 1.089, 16.188], [-3.204, 3.245, 16.189], [1.116, 3.244, 16.192], [-1.05, 5.409, 16.193], [-3.205, 5.408, 17.846], [-1.046, 3.248, 17.845], [-1.047, 7.566, 17.846], [1.113, 5.407, 17.845], [-3.206, 3.248, 18.508], [-1.046, 1.088, 18.508], [-1.046, 5.407, 18.509], [1.113, 3.248, 18.508], [-2.126, 4.327, 19.513], [0.033, 2.168, 19.513], [0.034, 6.487, 19.514], [2.193, 4.328, 19.513], [-2.126, 2.169, 20.177], [-4.286, 4.328, 20.178], [0.033, 4.328, 20.177], [-2.126, 6.488, 20.177], [-2.126, 4.329, 21.832], [0.033, 2.169, 21.832], [0.033, 6.488, 21.832], [2.193, 4.329, 21.831], [-2.126, 2.169, 22.495], [-4.286, 4.329, 22.495], [0.033, 4.329, 22.495], [-2.126, 6.488, 22.495], [-1.046, 3.249, 23.5], [-3.206, 5.408, 23.501], [1.114, 5.408, 23.5], [-1.046, 7.568, 23.501], [-1.047, 1.09, 24.162], [-3.207, 3.25, 24.162], [1.112, 3.249, 24.162], [-1.047, 5.409, 24.162]]}, "structure_relaxed_in_r2scan": {"lattice_angstrom": [[4.319, 4.319, 0.0], [-4.319, 4.319, 0.0], [-2.12, 0.027, 40.459]], "species": ["V", "V", "V", "V", "B", "B", "B", "B", "B", "B", "B", "B", "V", "V", "V", "V", "As", "As", "As", "As", "In", "In", "As", "As", "In", "In", "As", "As", "In", "In", "As", "As", "In", "In", "As", "As", "In", "In", "As", "As", "In", "In", "As", "As", "In", "In", "As", "As", "As", "V", "V", "V", "V", "B", "B", "B", "B", "B", "B", "B", "B", "V", "V", "V", "V", "V", "V", "V", "V", "B", "B", "B", "B", "B", "B", "B", "B", "V", "V", "V", "V", "V", "V", "V", "V", "B", "B", "B", "B", "B", "B", "B", "B", "V", "V", "V", "V"], "cartesian_positions_angstrom": [[1.078, 3.219, -14.645], [3.234, 5.382, -14.645], [1.078, 7.538, -14.642], [-1.085, 5.383, -14.642], [1.077, 5.382, -13.981], [-1.084, 7.538, -13.981], [-1.084, 3.22, -13.974], [-3.242, 5.382, -13.974], [-0.006, 8.619, -13.087], [-0.001, 4.302, -13.087], [2.156, 6.461, -13.042], [-2.163, 6.459, -13.042], [2.156, 4.301, -12.328], [-0.003, 6.46, -12.309], [-0.004, 2.142, -12.3], [-2.163, 4.301, -12.299], [0.012, 8.628, -10.859], [-0.02, 4.294, -10.859], [2.153, 6.45, -10.86], [-2.161, 6.47, -10.86], [3.592, 4.313, -8.2], [0.724, 4.313, -8.202], [-0.0, 2.154, -6.88], [0.0, 6.473, -6.88], [-2.16, 2.16, -5.344], [2.16, 2.16, -5.344], [-2.16, 4.319, -3.818], [2.16, 4.319, -3.818], [4.319, 4.319, -2.29], [0.0, 4.319, -2.29], [0.0, 2.16, -0.764], [0.0, 6.478, -0.764], [-2.16, 2.16, 0.764], [2.16, 2.16, 0.764], [-2.16, 4.319, 2.29], [2.16, 4.319, 2.29], [4.319, 4.319, 3.818], [0.0, 4.319, 3.818], [0.0, 2.16, 5.344], [0.0, 6.478, 5.344], [2.194, 6.484, 6.874], [-2.197, 6.484, 6.874], [2.133, 4.327, 8.415], [-2.185, 4.323, 8.414], [-0.033, 7.906, 9.733], [-0.034, 5.056, 9.739], [-2.126, 2.161, 12.342], [-4.277, 4.334, 12.429], [0.039, 4.312, 12.417], [0.059, 2.164, 13.85], [-2.117, 4.34, 13.853], [2.205, 4.315, 13.86], [0.024, 6.485, 13.865], [-2.119, 6.485, 14.56], [-2.118, 2.167, 14.565], [-4.281, 4.328, 14.63], [0.042, 4.326, 14.633], [-1.04, 3.242, 15.513], [1.125, 5.409, 15.513], [-3.19, 5.414, 15.526], [-1.048, 7.557, 15.528], [-1.04, 1.088, 16.179], [-3.198, 3.247, 16.174], [1.122, 3.243, 16.198], [-1.042, 5.408, 16.198], [-3.201, 5.41, 17.859], [-1.042, 3.248, 17.852], [-1.045, 7.566, 17.859], [1.115, 5.406, 17.852], [-3.204, 3.25, 18.507], [-1.041, 1.086, 18.508], [-1.043, 5.407, 18.515], [1.117, 3.248, 18.515], [-2.124, 4.326, 19.512], [0.035, 2.167, 19.513], [0.038, 6.488, 19.512], [2.197, 4.329, 19.512], [-2.123, 2.168, 20.169], [-4.282, 4.328, 20.176], [0.036, 4.327, 20.17], [-2.123, 6.487, 20.168], [-2.126, 4.327, 21.834], [0.034, 2.168, 21.834], [0.037, 6.488, 21.835], [2.197, 4.33, 21.834], [-2.124, 2.169, 22.493], [-4.284, 4.328, 22.494], [0.035, 4.328, 22.494], [-2.124, 6.488, 22.493], [-1.046, 3.248, 23.491], [-3.204, 5.407, 23.492], [1.116, 5.408, 23.491], [-1.044, 7.568, 23.492], [-1.044, 1.089, 24.151], [-3.204, 3.248, 24.152], [1.114, 3.248, 24.151], [-1.044, 5.408, 24.151]]}}, {"contact_face": "(110)", "contact_strains_percent": [0.9, -2.6], "area_angstrom2": 74.6, "formula": "As40B48In32V60", "electron_barrier_eV": -0.34, "hole_barrier_eV": 0.59, "interface_energy_J_per_m2": 1.8, "rough_electron_barriers_at_the_semiconductors_upper_and_lower_faces_from_the_field_in_its_middle_eV": [-0.15, -0.53], "k_mesh": [4, 4, 1], "largest_force_eV_per_angstrom": 0.028, "relaxation_settled": true, "thickest_mixed_layer_angstrom": 0.0, "contact_atoms": 108, "contact_atoms_over_3.6_angstrom_from_the_semiconductors": 72, "structure_from_the_learned_potential": {"lattice_angstrom": [[8.638, 0.0, 0.0], [0.0, 8.638, 0.0], [-0.026, -1.43, 39.33]], "species": ["V", "V", "V", "V", "V", "V", "B", "B", "B", "B", "B", "B", "B", "B", "B", "B", "B", "B", "V", "V", "V", "V", "V", "V", "V", "V", "V", "V", "V", "V", "As", "As", "As", "As", "As", "As", "In", "In", "In", "In", "As", "As", "As", "As", "In", "In", "In", "In", "As", "As", "As", "As", "In", "In", "In", "In", "As", "As", "As", "As", "In", "In", "In", "In", "As", "As", "As", "As", "In", "In", "In", "In", "As", "As", "As", "As", "In", "In", "In", "In", "As", "As", "As", "As", "In", "In", "In", "In", "As", "As", "As", "As", "In", "In", "In", "In", "As", "As", "As", "As", "As", "As", "V", "V", "V", "V", "V", "V", "V", "V", "V", "V", "V", "V", "B", "B", "B", "B", "B", "B", "B", "B", "B", "B", "B", "B", "V", "V", "V", "V", "V", "V", "V", "V", "V", "V", "V", "V", "B", "B", "B", "B", "B", "B", "B", "B", "B", "B", "B", "B", "V", "V", "V", "V", "V", "V", "V", "V", "V", "V", "V", "V", "B", "B", "B", "B", "B", "B", "B", "B", "B", "B", "B", "B", "V", "V", "V", "V", "V", "V"], "cartesian_positions_angstrom": [[1.079, 5.035, -17.187], [5.397, 2.158, -17.188], [1.078, 2.158, -17.188], [5.398, 7.919, -17.186], [5.398, 5.035, -17.187], [1.079, 7.919, -17.186], [7.513, 2.159, -16.37], [3.194, 2.159, -16.369], [3.205, 7.918, -16.364], [7.524, 5.037, -16.365], [7.524, 7.918, -16.364], [3.205, 5.036, -16.365], [2.267, 6.478, -16.016], [6.586, 6.478, -16.016], [6.578, 0.713, -15.982], [2.259, 0.712, -15.982], [2.259, 3.605, -15.982], [6.578, 3.605, -15.982], [4.391, 6.477, -15.241], [0.072, 6.477, -15.241], [0.068, 0.732, -15.233], [4.387, 0.732, -15.233], [0.068, 3.585, -15.231], [4.387, 3.585, -15.231], [2.148, 2.159, -14.419], [6.468, 2.159, -14.419], [6.487, 5.1, -14.376], [2.169, 5.1, -14.375], [2.169, 7.856, -14.372], [6.489, 7.857, -14.372], [0.006, 8.003, -13.167], [4.326, 8.003, -13.167], [4.325, 4.96, -13.165], [0.006, 4.96, -13.165], [8.616, 2.159, -13.125], [4.297, 2.158, -13.126], [2.158, 6.47, -11.704], [6.478, 6.469, -11.704], [2.133, 2.157, -11.29], [6.452, 2.156, -11.29], [6.479, 8.543, -9.944], [2.159, 4.404, -9.937], [2.16, 8.544, -9.944], [6.479, 4.403, -9.937], [-0.001, 4.325, -8.39], [-0.002, 8.622, -8.394], [4.317, 4.325, -8.39], [4.317, 8.622, -8.394], [4.319, 6.474, -6.875], [4.32, 2.154, -6.897], [0.0, 6.474, -6.875], [0.001, 2.154, -6.897], [6.478, 2.16, -5.344], [6.478, 6.478, -5.344], [2.16, 2.16, -5.344], [2.16, 6.478, -5.344], [6.478, 4.319, -3.818], [6.478, 0.0, -3.818], [2.16, 4.319, -3.818], [2.16, 0.0, -3.818], [0.0, 0.0, -2.29], [0.0, 4.319, -2.29], [4.319, 0.0, -2.29], [4.319, 4.319, -2.29], [0.0, 2.16, -0.764], [0.0, 6.478, -0.764], [4.319, 2.16, -0.764], [4.319, 6.478, -0.764], [2.16, 6.478, 0.764], [2.16, 2.16, 0.764], [6.478, 6.478, 0.764], [6.478, 2.16, 0.764], [2.16, 0.0, 2.29], [2.16, 4.319, 2.29], [6.478, 0.0, 2.29], [6.478, 4.319, 2.29], [4.319, 4.319, 3.818], [4.319, 0.0, 3.818], [0.0, 4.319, 3.818], [0.0, 0.0, 3.818], [4.319, 6.478, 5.344], [4.319, 2.16, 5.344], [0.0, 6.478, 5.344], [0.0, 2.16, 5.344], [6.478, 2.166, 6.839], [6.478, 6.483, 6.924], [2.16, 2.164, 6.785], [2.158, 6.485, 6.9], [2.159, 4.23, 8.361], [2.157, 0.099, 8.365], [6.47, 0.078, 8.442], [6.47, 4.252, 8.443], [0.05, 0.355, 10.005], [0.055, 3.986, 10.006], [4.254, 0.34, 10.018], [4.252, 3.992, 10.02], [0.961, 6.486, 11.066], [3.348, 6.484, 11.106], [6.457, 2.17, 11.601], [2.138, 2.16, 11.624], [6.49, 5.142, 11.674], [6.492, 7.835, 11.675], [4.276, 2.166, 12.664], [8.631, 2.168, 12.667], [4.326, 7.965, 12.815], [4.326, 5.003, 12.814], [0.017, 5.01, 12.817], [0.021, 7.957, 12.819], [2.121, 6.487, 13.513], [2.094, 3.618, 13.664], [6.414, 3.609, 13.669], [2.093, 0.715, 13.666], [6.414, 0.726, 13.669], [6.406, 6.486, 13.733], [8.538, 0.742, 14.395], [8.538, 3.592, 14.396], [4.22, 0.739, 14.397], [4.22, 3.594, 14.396], [4.229, 6.485, 14.404], [8.544, 6.486, 14.408], [3.274, 5.051, 14.758], [3.276, 7.921, 14.759], [3.276, 2.167, 14.759], [7.608, 2.167, 14.764], [7.616, 7.932, 14.792], [7.615, 5.041, 14.792], [1.093, 2.167, 15.582], [1.097, 5.045, 15.586], [1.098, 7.926, 15.587], [5.412, 2.166, 15.587], [5.407, 7.928, 15.599], [5.407, 5.043, 15.599], [3.185, 6.486, 16.435], [7.515, 6.486, 16.456], [3.19, 0.729, 16.438], [7.514, 0.731, 16.445], [3.19, 3.605, 16.438], [7.514, 3.603, 16.445], [1.002, 6.486, 17.266], [5.315, 6.486, 17.27], [1.002, 0.728, 17.264], [5.318, 0.729, 17.268], [1.002, 3.606, 17.264], [5.318, 3.605, 17.268], [0.059, 5.045, 17.627], [4.37, 5.046, 17.628], [0.059, 7.927, 17.627], [4.37, 7.926, 17.628], [0.058, 2.167, 17.627], [4.372, 2.167, 17.625], [6.503, 5.046, 18.445], [2.185, 5.046, 18.445], [6.503, 7.926, 18.446], [2.185, 7.926, 18.446], [6.505, 2.167, 18.446], [2.186, 2.167, 18.445], [4.278, 6.486, 19.292], [8.599, 6.486, 19.291], [4.278, 0.728, 19.291], [8.598, 0.728, 19.292], [4.278, 3.606, 19.29], [8.599, 3.607, 19.29], [2.089, 6.486, 20.11], [6.408, 6.486, 20.11], [2.088, 0.728, 20.108], [6.407, 0.728, 20.109], [2.089, 3.607, 20.109], [6.408, 3.607, 20.11], [1.144, 5.047, 20.468], [5.463, 5.047, 20.468], [1.144, 7.926, 20.469], [5.462, 7.926, 20.469], [1.144, 2.168, 20.469], [5.462, 2.168, 20.468], [7.593, 5.047, 21.294], [3.274, 5.047, 21.294], [7.59, 7.926, 21.297], [3.271, 7.926, 21.298], [7.59, 2.168, 21.297], [3.271, 2.168, 21.298]]}, "structure_relaxed_in_r2scan": {"lattice_angstrom": [[8.638, 0.0, 0.0], [0.0, 8.638, 0.0], [-0.007, -1.429, 39.387]], "species": ["V", "V", "V", "V", "V", "V", "B", "B", "B", "B", "B", "B", "B", "B", "B", "B", "B", "B", "V", "V", "V", "V", "V", "V", "V", "V", "V", "V", "V", "V", "As", "As", "As", "As", "As", "As", "In", "In", "In", "In", "As", "As", "As", "As", "In", "In", "In", "In", "As", "As", "As", "As", "In", "In", "In", "In", "As", "As", "As", "As", "In", "In", "In", "In", "As", "As", "As", "As", "In", "In", "In", "In", "As", "As", "As", "As", "In", "In", "In", "In", "As", "As", "As", "As", "In", "In", "In", "In", "As", "As", "As", "As", "In", "In", "In", "In", "As", "As", "As", "As", "As", "As", "V", "V", "V", "V", "V", "V", "V", "V", "V", "V", "V", "V", "B", "B", "B", "B", "B", "B", "B", "B", "B", "B", "B", "B", "V", "V", "V", "V", "V", "V", "V", "V", "V", "V", "V", "V", "B", "B", "B", "B", "B", "B", "B", "B", "B", "B", "B", "B", "V", "V", "V", "V", "V", "V", "V", "V", "V", "V", "V", "V", "B", "B", "B", "B", "B", "B", "B", "B", "B", "B", "B", "B", "V", "V", "V", "V", "V", "V"], "cartesian_positions_angstrom": [[1.075, 5.033, -17.216], [5.388, 2.158, -17.214], [1.068, 2.157, -17.214], [5.395, 7.92, -17.216], [5.394, 5.032, -17.217], [1.075, 7.92, -17.217], [7.508, 2.157, -16.4], [3.189, 2.158, -16.399], [3.202, 7.919, -16.4], [7.521, 5.034, -16.4], [7.521, 7.919, -16.399], [3.202, 5.034, -16.399], [2.272, 6.476, -16.042], [6.591, 6.476, -16.044], [6.58, 0.713, -16.011], [2.26, 0.713, -16.011], [2.26, 3.602, -16.01], [6.579, 3.602, -16.011], [4.395, 6.476, -15.285], [0.075, 6.476, -15.284], [0.071, 0.721, -15.263], [4.39, 0.722, -15.264], [0.069, 3.592, -15.263], [4.391, 3.592, -15.261], [2.144, 2.158, -14.428], [6.462, 2.158, -14.43], [6.501, 5.093, -14.389], [2.183, 5.094, -14.386], [2.182, 7.861, -14.388], [6.5, 7.858, -14.386], [0.02, 7.941, -13.206], [4.337, 7.941, -13.206], [4.339, 5.012, -13.206], [0.019, 5.01, -13.207], [8.605, 2.156, -13.155], [4.288, 2.157, -13.154], [2.165, 6.478, -11.758], [6.485, 6.481, -11.758], [2.118, 2.159, -11.278], [6.438, 2.161, -11.277], [6.475, 8.533, -9.94], [2.157, 4.424, -9.941], [2.156, 8.532, -9.942], [6.476, 4.427, -9.942], [-0.002, 4.321, -8.397], [-0.002, 8.636, -8.398], [4.317, 4.321, -8.398], [4.316, 8.637, -8.398], [4.318, 6.479, -6.871], [4.318, 2.16, -6.878], [-0.001, 6.479, -6.87], [-0.001, 2.159, -6.878], [6.478, 2.16, -5.344], [6.478, 6.478, -5.344], [2.16, 2.16, -5.344], [2.16, 6.478, -5.344], [6.478, 4.319, -3.818], [6.478, 0.0, -3.818], [2.16, 4.319, -3.818], [2.16, 0.0, -3.818], [0.0, 0.0, -2.29], [0.0, 4.319, -2.29], [4.319, 0.0, -2.29], [4.319, 4.319, -2.29], [0.0, 2.16, -0.764], [0.0, 6.478, -0.764], [4.319, 2.16, -0.764], [4.319, 6.478, -0.764], [2.16, 6.478, 0.764], [2.16, 2.16, 0.764], [6.478, 6.478, 0.764], [6.478, 2.16, 0.764], [2.16, 0.0, 2.29], [2.16, 4.319, 2.29], [6.478, 0.0, 2.29], [6.478, 4.319, 2.29], [4.319, 4.319, 3.818], [4.319, 0.0, 3.818], [0.0, 4.319, 3.818], [0.0, 0.0, 3.818], [4.319, 6.478, 5.344], [4.319, 2.16, 5.344], [0.0, 6.478, 5.344], [0.0, 2.16, 5.344], [6.479, 2.163, 6.849], [6.476, 6.482, 6.946], [2.158, 2.162, 6.804], [2.16, 6.482, 6.899], [2.159, 4.251, 8.356], [2.157, 0.075, 8.356], [6.461, 0.078, 8.447], [6.462, 4.249, 8.448], [0.061, 0.3, 10.013], [0.063, 4.035, 10.013], [4.229, 0.347, 10.041], [4.229, 3.984, 10.044], [0.961, 6.487, 11.129], [3.354, 6.488, 11.143], [6.427, 2.168, 11.593], [2.086, 2.167, 11.612], [6.483, 5.194, 11.681], [6.48, 7.777, 11.682], [4.22, 2.168, 12.672], [8.602, 2.166, 12.695], [4.338, 7.982, 12.823], [4.339, 4.995, 12.821], [-0.01, 4.99, 12.83], [-0.012, 7.986, 12.83], [2.126, 6.49, 13.517], [2.079, 3.639, 13.691], [6.411, 3.608, 13.694], [2.079, 0.698, 13.694], [6.41, 0.728, 13.696], [6.407, 6.487, 13.783], [8.531, 0.745, 14.425], [8.531, 3.592, 14.424], [4.211, 0.745, 14.414], [4.212, 3.593, 14.414], [4.232, 6.488, 14.422], [8.552, 6.487, 14.426], [3.282, 5.058, 14.773], [3.282, 7.918, 14.776], [3.268, 2.169, 14.78], [7.602, 2.168, 14.8], [7.623, 7.931, 14.829], [7.623, 5.044, 14.828], [1.094, 2.169, 15.595], [1.108, 5.044, 15.606], [1.109, 7.931, 15.604], [5.41, 2.169, 15.602], [5.409, 7.932, 15.62], [5.408, 5.043, 15.62], [3.192, 6.488, 16.453], [7.522, 6.488, 16.482], [3.196, 0.727, 16.462], [7.519, 0.734, 16.473], [3.195, 3.61, 16.46], [7.519, 3.602, 16.472], [1.01, 6.488, 17.281], [5.322, 6.488, 17.286], [1.008, 0.729, 17.282], [5.322, 0.73, 17.288], [1.008, 3.608, 17.283], [5.322, 3.607, 17.287], [0.067, 5.046, 17.649], [4.375, 5.049, 17.65], [0.067, 7.928, 17.65], [4.375, 7.926, 17.651], [0.066, 2.169, 17.648], [4.376, 2.169, 17.646], [6.516, 5.048, 18.473], [2.2, 5.048, 18.475], [6.516, 7.927, 18.475], [2.2, 7.927, 18.476], [6.516, 2.169, 18.474], [2.197, 2.169, 18.472], [4.284, 6.488, 19.312], [8.606, 6.488, 19.31], [4.283, 0.729, 19.311], [8.602, 0.729, 19.311], [4.284, 3.607, 19.31], [8.605, 3.608, 19.31], [2.101, 6.488, 20.134], [6.418, 6.488, 20.134], [2.099, 0.729, 20.136], [6.418, 0.729, 20.138], [2.1, 3.608, 20.133], [6.419, 3.607, 20.134], [1.156, 5.048, 20.5], [5.474, 5.047, 20.5], [1.154, 7.927, 20.5], [5.473, 7.927, 20.5], [1.155, 2.168, 20.5], [5.474, 2.168, 20.499], [7.603, 5.048, 21.321], [3.284, 5.047, 21.322], [7.6, 7.926, 21.323], [3.281, 7.927, 21.324], [7.601, 2.168, 21.323], [3.282, 2.169, 21.322]]}}, {"contact_face": "(010)", "contact_strains_percent": [3.3, 0.8], "area_angstrom2": 93.3, "formula": "As49B80In40V80", "electron_barrier_eV": -0.5, "hole_barrier_eV": 0.75, "interface_energy_J_per_m2": 2.0, "k_mesh": [4, 4, 1], "largest_force_eV_per_angstrom": 0.068, "relaxation_settled": true, "thickest_mixed_layer_angstrom": 0.0, "contact_atoms": 160, "contact_atoms_over_3.6_angstrom_from_the_semiconductors": 102, "structure_from_the_learned_potential": {"lattice_angstrom": [[4.319, 8.638, 0.0], [-8.638, 4.319, 0.0], [-2.177, 0.01, 41.993]], "species": ["V", "V", "V", "V", "V", "V", "V", "V", "V", "V", "B", "B", "B", "B", "B", "B", "B", "B", "B", "B", "B", "B", "B", "B", "B", "B", "B", "B", "B", "B", "V", "V", "V", "V", "V", "V", "V", "V", "V", "V", "As", "As", "As", "As", "As", "As", "As", "In", "In", "In", "In", "In", "As", "As", "As", "As", "As", "In", "In", "In", "In", "In", "As", "As", "As", "As", "As", "In", "In", "In", "In", "In", "As", "As", "As", "As", "As", "In", "In", "In", "In", "In", "As", "As", "As", "As", "As", "In", "In", "In", "In", "In", "As", "As", "As", "As", "As", "In", "In", "In", "In", "In", "As", "As", "As", "As", "As", "In", "In", "In", "In", "In", "As", "As", "As", "As", "As", "In", "In", "In", "In", "In", "As", "As", "As", "As", "As", "As", "As", "V", "V", "V", "V", "V", "V", "V", "V", "V", "V", "B", "B", "B", "B", "B", "B", "B", "B", "B", "B", "B", "B", "B", "B", "B", "B", "B", "B", "B", "B", "V", "V", "V", "V", "V", "V", "V", "V", "V", "V", "V", "V", "V", "V", "V", "V", "V", "V", "V", "V", "B", "B", "B", "B", "B", "B", "B", "B", "B", "B", "B", "B", "B", "B", "B", "B", "B", "B", "B", "B", "V", "V", "V", "V", "V", "V", "V", "V", "V", "V", "V", "V", "V", "V", "V", "V", "V", "V", "V", "V", "B", "B", "B", "B", "B", "B", "B", "B", "B", "B", "B", "B", "B", "B", "B", "B", "B", "B", "B", "B", "V", "V", "V", "V", "V", "V", "V", "V", "V", "V"], "cartesian_positions_angstrom": [[-4.544, 7.124, -16.973], [-4.098, 10.149, -16.973], [-1.516, 6.684, -16.957], [1.512, 6.27, -16.956], [-1.073, 9.71, -16.952], [1.069, 3.244, -16.951], [-4.972, 4.102, -16.948], [-7.988, 4.534, -16.947], [1.949, 9.285, -16.916], [-1.953, 3.67, -16.916], [-5.837, 8.861, -16.32], [-2.804, 8.412, -16.321], [-2.374, 11.438, -16.311], [-6.268, 5.836, -16.31], [0.223, 7.988, -16.266], [-0.227, 4.966, -16.266], [-3.258, 5.394, -16.265], [3.254, 7.56, -16.264], [-3.679, 2.373, -16.248], [-0.643, 1.943, -16.247], [-0.002, 6.477, -15.39], [-3.038, 6.901, -15.384], [3.035, 6.053, -15.383], [-6.051, 7.369, -15.349], [-2.59, 9.903, -15.349], [0.421, 9.498, -15.327], [-0.425, 3.456, -15.328], [-3.489, 3.89, -15.321], [-6.48, 4.317, -15.327], [-0.833, 0.427, -15.32], [-4.32, 8.635, -14.719], [1.308, 4.792, -14.644], [-1.312, 8.16, -14.643], [-4.813, 5.657, -14.627], [-3.828, 11.612, -14.628], [-0.918, 11.214, -14.624], [-7.723, 6.056, -14.623], [-1.747, 5.202, -14.57], [1.744, 7.751, -14.571], [-2.162, 2.158, -14.54], [-5.379, 10.194, -13.189], [-3.256, 7.079, -13.188], [-0.634, 0.363, -13.17], [-3.684, 3.951, -13.17], [0.243, 9.489, -13.159], [-0.247, 3.459, -13.161], [0.0, 6.476, -13.134], [-6.372, 6.212, -12.015], [-2.252, 11.054, -12.014], [-2.166, 2.15, -11.45], [-1.88, 6.531, -10.95], [1.876, 6.405, -10.951], [-6.477, 4.315, -10.077], [-2.144, 8.957, -10.048], [-6.494, 8.301, -10.047], [2.134, 8.706, -9.779], [-2.134, 4.232, -9.779], [-4.32, 8.634, -8.499], [-8.538, 4.275, -8.403], [-4.418, 4.354, -8.399], [-0.103, 8.726, -8.335], [0.099, 4.218, -8.334], [-0.01, 10.864, -6.85], [-4.315, 6.515, -6.909], [-4.321, 10.753, -6.91], [0.011, 2.08, -6.848], [0.001, 6.472, -6.927], [2.16, 6.478, -5.344], [-2.16, 2.16, -5.344], [-2.16, 6.478, -5.344], [-2.16, 10.797, -5.344], [-6.478, 6.478, -5.344], [2.16, 8.638, -3.818], [-2.16, 4.319, -3.818], [-2.16, 8.638, -3.818], [-6.478, 4.319, -3.818], [2.16, 4.319, -3.818], [-4.319, 8.638, -2.29], [0.0, 0.0, -2.29], [0.0, 4.319, -2.29], [0.0, 8.638, -2.29], [-4.319, 4.319, -2.29], [-4.319, 10.797, -0.764], [0.0, 2.16, -0.764], [0.0, 6.478, -0.764], [-4.319, 2.16, -0.764], [-4.319, 6.478, -0.764], [-2.16, 6.478, 0.764], [-2.16, 10.797, 0.764], [-6.478, 6.478, 0.764], [2.16, 6.478, 0.764], [-2.16, 2.16, 0.764], [-2.16, 8.638, 2.29], [-6.478, 4.319, 2.29], [2.16, 4.319, 2.29], [2.16, 8.638, 2.29], [-2.16, 4.319, 2.29], [0.0, 4.319, 3.818], [0.0, 8.638, 3.818], [-4.319, 4.319, 3.818], [-4.319, 8.638, 3.818], [4.319, 8.638, 3.818], [0.0, 6.478, 5.344], [-4.319, 2.16, 5.344], [-4.319, 6.478, 5.344], [-4.319, 10.797, 5.344], [0.0, 2.16, 5.344], [-6.479, 6.583, 6.855], [2.158, 6.382, 6.855], [-2.121, 2.268, 6.827], [-2.16, 6.484, 6.909], [-2.199, 10.702, 6.827], [2.234, 8.659, 8.246], [-6.562, 4.306, 8.247], [-2.486, 8.641, 8.502], [-1.838, 4.326, 8.502], [2.158, 4.323, 8.546], [-4.259, 4.072, 9.408], [-0.066, 8.898, 9.416], [4.313, 8.638, 9.917], [0.273, 4.421, 10.491], [-4.597, 8.532, 10.494], [-0.014, 10.805, 11.585], [-1.329, 1.914, 11.612], [-3.021, 11.054, 11.615], [-6.849, 5.837, 11.627], [2.498, 7.133, 11.63], [-3.715, 5.405, 11.657], [-0.641, 7.562, 11.66], [4.301, 8.643, 12.992], [1.25, 9.055, 13.03], [-5.603, 3.911, 13.03], [-4.755, 9.887, 13.086], [0.401, 3.081, 13.086], [0.796, 5.992, 13.094], [-5.15, 6.977, 13.094], [-2.655, 3.471, 13.106], [-1.7, 9.496, 13.108], [-2.178, 6.483, 13.191], [2.142, 4.325, 13.779], [-6.924, 5.65, 13.784], [2.57, 7.318, 13.785], [-1.316, 1.743, 13.789], [-3.038, 11.225, 13.79], [-0.91, 4.757, 13.809], [-3.445, 8.211, 13.809], [-0.438, 7.762, 13.855], [-3.917, 5.206, 13.855], [-0.018, 10.803, 13.856], [-7.145, 4.116, 14.688], [2.792, 8.854, 14.688], [-6.709, 7.145, 14.733], [2.355, 5.824, 14.734], [-1.106, 3.249, 14.742], [-3.248, 9.721, 14.743], [-4.136, 3.684, 14.749], [-0.218, 9.285, 14.75], [-3.696, 6.713, 14.785], [-0.659, 6.256, 14.786], [0.195, 1.518, 15.389], [-4.551, 11.451, 15.39], [-2.821, 1.946, 15.408], [-1.535, 11.023, 15.408], [1.076, 7.557, 15.413], [-5.432, 5.411, 15.413], [0.629, 4.536, 15.43], [-4.984, 8.432, 15.43], [-1.952, 7.996, 15.441], [-2.403, 4.972, 15.441], [-3.257, 9.729, 17.07], [-7.147, 4.112, 17.053], [2.791, 8.859, 17.053], [-0.232, 9.293, 17.075], [-6.714, 7.133, 17.067], [-1.099, 3.243, 17.07], [-4.124, 3.678, 17.075], [2.359, 5.838, 17.067], [-0.664, 6.268, 17.085], [-3.691, 6.703, 17.085], [-4.553, 11.453, 17.723], [0.196, 1.517, 17.723], [-2.826, 1.949, 17.73], [-1.531, 11.021, 17.731], [0.629, 4.54, 17.736], [-2.396, 4.972, 17.742], [-5.421, 5.405, 17.732], [1.064, 7.565, 17.732], [-1.961, 7.997, 17.742], [-4.986, 8.43, 17.736], [-4.769, 9.943, 18.737], [4.3, 8.645, 18.728], [1.281, 9.077, 18.736], [-1.746, 9.51, 18.741], [0.412, 3.028, 18.736], [-2.611, 3.46, 18.741], [-5.638, 3.894, 18.736], [0.848, 6.054, 18.741], [-2.178, 6.485, 18.748], [-5.205, 6.917, 18.741], [2.575, 7.351, 19.399], [-1.315, 1.733, 19.4], [-0.019, 10.805, 19.404], [-3.042, 11.238, 19.4], [-0.883, 4.756, 19.404], [-3.909, 5.188, 19.405], [-6.932, 5.62, 19.399], [-0.448, 7.783, 19.405], [-3.474, 8.215, 19.404], [2.14, 4.326, 19.4], [-4.768, 9.943, 21.054], [4.3, 8.646, 21.053], [1.276, 9.08, 21.058], [-1.744, 9.511, 21.06], [0.411, 3.03, 21.054], [-2.613, 3.462, 21.06], [-5.633, 3.893, 21.058], [0.845, 6.057, 21.055], [-2.178, 6.487, 21.06], [-5.201, 6.916, 21.055], [2.571, 7.352, 21.716], [-1.319, 1.736, 21.72], [-0.02, 10.805, 21.73], [-3.039, 11.236, 21.719], [-0.887, 4.759, 21.718], [-3.907, 5.188, 21.723], [-6.93, 5.621, 21.716], [-0.45, 7.784, 21.723], [-3.471, 8.213, 21.717], [2.14, 4.327, 21.711], [2.357, 5.839, 22.716], [2.788, 8.863, 22.725], [-0.234, 9.295, 22.737], [-3.256, 9.725, 22.724], [-1.102, 3.248, 22.725], [-4.123, 3.678, 22.737], [-7.145, 4.11, 22.725], [-0.668, 6.272, 22.724], [-3.69, 6.7, 22.724], [-6.714, 7.134, 22.716], [1.062, 7.571, 23.39], [-2.827, 1.952, 23.402], [-1.53, 11.022, 23.402], [-4.552, 11.454, 23.381], [-2.396, 4.974, 23.391], [-5.42, 5.402, 23.389], [0.194, 1.52, 23.381], [-1.962, 8.0, 23.391], [-4.985, 8.428, 23.374], [0.628, 4.546, 23.374]]}, "structure_relaxed_in_r2scan": {"lattice_angstrom": [[4.319, 8.638, 0.0], [-8.638, 4.319, 0.0], [-2.174, 0.01, 42.003]], "species": ["V", "V", "V", "V", "V", "V", "V", "V", "V", "V", "B", "B", "B", "B", "B", "B", "B", "B", "B", "B", "B", "B", "B", "B", "B", "B", "B", "B", "B", "B", "V", "V", "V", "V", "V", "V", "V", "V", "V", "V", "As", "As", "As", "As", "As", "As", "As", "In", "In", "In", "In", "In", "As", "As", "As", "As", "As", "In", "In", "In", "In", "In", "As", "As", "As", "As", "As", "In", "In", "In", "In", "In", "As", "As", "As", "As", "As", "In", "In", "In", "In", "In", "As", "As", "As", "As", "As", "In", "In", "In", "In", "In", "As", "As", "As", "As", "As", "In", "In", "In", "In", "In", "As", "As", "As", "As", "As", "In", "In", "In", "In", "In", "As", "As", "As", "As", "As", "In", "In", "In", "In", "In", "As", "As", "As", "As", "As", "As", "As", "V", "V", "V", "V", "V", "V", "V", "V", "V", "V", "B", "B", "B", "B", "B", "B", "B", "B", "B", "B", "B", "B", "B", "B", "B", "B", "B", "B", "B", "B", "V", "V", "V", "V", "V", "V", "V", "V", "V", "V", "V", "V", "V", "V", "V", "V", "V", "V", "V", "V", "B", "B", "B", "B", "B", "B", "B", "B", "B", "B", "B", "B", "B", "B", "B", "B", "B", "B", "B", "B", "V", "V", "V", "V", "V", "V", "V", "V", "V", "V", "V", "V", "V", "V", "V", "V", "V", "V", "V", "V", "B", "B", "B", "B", "B", "B", "B", "B", "B", "B", "B", "B", "B", "B", "B", "B", "B", "B", "B", "B", "V", "V", "V", "V", "V", "V", "V", "V", "V", "V"], "cartesian_positions_angstrom": [[-4.546, 7.119, -16.99], [-4.094, 10.155, -16.99], [-1.511, 6.688, -16.962], [1.509, 6.267, -16.962], [-1.068, 9.707, -16.956], [1.066, 3.249, -16.956], [-4.975, 4.096, -16.952], [-7.984, 4.54, -16.952], [1.949, 9.284, -16.921], [-1.951, 3.671, -16.921], [-5.837, 8.858, -16.336], [-2.803, 8.416, -16.336], [-2.372, 11.439, -16.294], [-6.268, 5.834, -16.294], [0.229, 7.988, -16.275], [-0.231, 4.968, -16.274], [-3.258, 5.394, -16.275], [3.256, 7.561, -16.274], [-3.666, 2.373, -16.238], [-0.655, 1.944, -16.238], [-0.001, 6.478, -15.394], [-3.049, 6.906, -15.4], [3.047, 6.049, -15.4], [-6.045, 7.378, -15.358], [-2.595, 9.896, -15.358], [0.428, 9.493, -15.339], [-0.43, 3.462, -15.339], [-3.49, 3.894, -15.332], [-6.479, 4.318, -15.322], [-0.83, 0.423, -15.332], [-4.32, 8.637, -14.724], [1.316, 4.793, -14.64], [-1.318, 8.162, -14.641], [-4.792, 5.663, -14.618], [-3.847, 11.611, -14.617], [-0.899, 11.206, -14.614], [-7.74, 6.068, -14.614], [-1.756, 5.224, -14.567], [1.753, 7.732, -14.568], [-2.16, 2.158, -14.492], [-5.373, 10.167, -13.196], [-3.266, 7.107, -13.197], [-0.625, 0.346, -13.176], [-3.697, 3.971, -13.176], [0.229, 9.481, -13.156], [-0.23, 3.472, -13.156], [-0.001, 6.477, -13.12], [-6.351, 6.197, -12.071], [-2.285, 11.075, -12.07], [-2.162, 2.158, -11.462], [-1.924, 6.51, -10.975], [1.919, 6.44, -10.975], [-6.478, 4.317, -10.077], [-2.143, 8.953, -10.044], [-6.495, 8.318, -10.042], [2.13, 8.722, -9.748], [-2.131, 4.229, -9.746], [-4.319, 8.636, -8.513], [-8.538, 4.28, -8.414], [-4.42, 4.354, -8.412], [-0.11, 8.723, -8.338], [0.11, 4.229, -8.337], [-0.012, 10.864, -6.834], [-4.318, 6.516, -6.892], [-4.32, 10.757, -6.892], [0.012, 2.088, -6.834], [0.0, 6.477, -6.897], [2.16, 6.478, -5.344], [-2.16, 2.16, -5.344], [-2.16, 6.478, -5.344], [-2.16, 10.797, -5.344], [-6.478, 6.478, -5.344], [2.16, 8.638, -3.818], [-2.16, 4.319, -3.818], [-2.16, 8.638, -3.818], [-6.478, 4.319, -3.818], [2.16, 4.319, -3.818], [-4.319, 8.638, -2.29], [0.0, 0.0, -2.29], [0.0, 4.319, -2.29], [0.0, 8.638, -2.29], [-4.319, 4.319, -2.29], [-4.319, 10.797, -0.764], [0.0, 2.16, -0.764], [0.0, 6.478, -0.764], [-4.319, 2.16, -0.764], [-4.319, 6.478, -0.764], [-2.16, 6.478, 0.764], [-2.16, 10.797, 0.764], [-6.478, 6.478, 0.764], [2.16, 6.478, 0.764], [-2.16, 2.16, 0.764], [-2.16, 8.638, 2.29], [-6.478, 4.319, 2.29], [2.16, 4.319, 2.29], [2.16, 8.638, 2.29], [-2.16, 4.319, 2.29], [0.0, 4.319, 3.818], [0.0, 8.638, 3.818], [-4.319, 4.319, 3.818], [-4.319, 8.638, 3.818], [4.319, 8.638, 3.818], [0.0, 6.478, 5.344], [-4.319, 2.16, 5.344], [-4.319, 6.478, 5.344], [-4.319, 10.797, 5.344], [0.0, 2.16, 5.344], [-6.48, 6.587, 6.873], [2.16, 6.376, 6.873], [-2.124, 2.272, 6.837], [-2.16, 6.482, 6.93], [-2.196, 10.692, 6.838], [2.232, 8.662, 8.22], [-6.56, 4.302, 8.221], [-2.482, 8.639, 8.496], [-1.844, 4.325, 8.496], [2.155, 4.322, 8.54], [-4.276, 4.108, 9.434], [-0.05, 8.862, 9.438], [4.312, 8.645, 9.92], [0.259, 4.443, 10.522], [-4.592, 8.524, 10.523], [-0.014, 10.805, 11.589], [-1.341, 1.926, 11.63], [-3.007, 11.047, 11.63], [-6.848, 5.848, 11.653], [2.5, 7.126, 11.654], [-3.724, 5.436, 11.665], [-0.623, 7.536, 11.666], [4.304, 8.646, 12.959], [1.243, 9.048, 13.026], [-5.592, 3.925, 13.026], [-4.749, 9.883, 13.077], [0.401, 3.09, 13.077], [0.796, 5.991, 13.088], [-5.144, 6.982, 13.087], [-2.648, 3.494, 13.098], [-1.7, 9.48, 13.098], [-2.174, 6.486, 13.187], [2.145, 4.327, 13.78], [-6.921, 5.662, 13.801], [2.572, 7.311, 13.801], [-1.317, 1.749, 13.807], [-3.033, 11.224, 13.808], [-0.92, 4.769, 13.82], [-3.429, 8.204, 13.82], [-0.432, 7.755, 13.871], [-3.917, 5.218, 13.872], [-0.015, 10.806, 13.864], [-7.144, 4.12, 14.684], [2.795, 8.853, 14.684], [-6.709, 7.152, 14.737], [2.36, 5.822, 14.738], [-1.113, 3.254, 14.747], [-3.236, 9.72, 14.747], [-4.133, 3.686, 14.76], [-0.217, 9.287, 14.76], [-3.692, 6.72, 14.798], [-0.657, 6.254, 14.798], [0.194, 1.519, 15.395], [-4.543, 11.454, 15.395], [-2.816, 1.944, 15.42], [-1.533, 11.03, 15.42], [1.081, 7.561, 15.424], [-5.43, 5.412, 15.425], [0.629, 4.536, 15.43], [-4.978, 8.438, 15.43], [-1.949, 8.002, 15.462], [-2.4, 4.971, 15.462], [-3.251, 9.728, 17.074], [-7.143, 4.113, 17.063], [2.793, 8.861, 17.063], [-0.228, 9.295, 17.084], [-6.714, 7.137, 17.068], [-1.099, 3.246, 17.074], [-4.122, 3.68, 17.084], [2.364, 5.838, 17.068], [-0.661, 6.27, 17.088], [-3.689, 6.704, 17.088], [-4.55, 11.453, 17.73], [0.2, 1.521, 17.73], [-2.822, 1.951, 17.742], [-1.529, 11.024, 17.742], [0.633, 4.542, 17.744], [-2.392, 4.976, 17.757], [-5.418, 5.41, 17.742], [1.068, 7.564, 17.742], [-1.958, 7.999, 17.757], [-4.983, 8.432, 17.744], [-4.766, 9.945, 18.74], [4.303, 8.647, 18.732], [1.284, 9.078, 18.744], [-1.744, 9.512, 18.75], [0.416, 3.03, 18.74], [-2.606, 3.462, 18.75], [-5.634, 3.897, 18.744], [0.852, 6.055, 18.745], [-2.175, 6.487, 18.756], [-5.202, 6.92, 18.745], [2.579, 7.352, 19.408], [-1.312, 1.734, 19.409], [-0.016, 10.806, 19.412], [-3.039, 11.24, 19.409], [-0.879, 4.758, 19.414], [-3.906, 5.191, 19.416], [-6.93, 5.623, 19.408], [-0.445, 7.784, 19.416], [-3.472, 8.216, 19.414], [2.144, 4.328, 19.41], [-4.765, 9.944, 21.052], [4.303, 8.647, 21.052], [1.28, 9.08, 21.059], [-1.741, 9.511, 21.06], [0.414, 3.032, 21.052], [-2.609, 3.464, 21.06], [-5.631, 3.895, 21.059], [0.85, 6.058, 21.052], [-2.175, 6.488, 21.057], [-5.201, 6.917, 21.052], [2.576, 7.354, 21.721], [-1.316, 1.738, 21.726], [-0.016, 10.807, 21.734], [-3.035, 11.238, 21.726], [-0.883, 4.761, 21.721], [-3.904, 5.19, 21.727], [-6.927, 5.622, 21.721], [-0.446, 7.786, 21.727], [-3.468, 8.215, 21.721], [2.144, 4.328, 21.712], [2.36, 5.84, 22.714], [2.792, 8.864, 22.729], [-0.23, 9.296, 22.739], [-3.253, 9.728, 22.726], [-1.098, 3.248, 22.726], [-4.121, 3.68, 22.739], [-7.143, 4.111, 22.729], [-0.664, 6.272, 22.725], [-3.687, 6.703, 22.725], [-6.712, 7.135, 22.714], [1.065, 7.572, 23.39], [-2.823, 1.954, 23.407], [-1.528, 11.022, 23.407], [-4.551, 11.454, 23.388], [-2.395, 4.973, 23.391], [-5.416, 5.404, 23.39], [0.2, 1.521, 23.388], [-1.956, 8.002, 23.391], [-4.981, 8.431, 23.374], [0.63, 4.545, 23.374]]}}], "notes_on_the_results": {"notes": ["in cells 1, 2 and 3 the two interfaces together are rich in the semiconductor's anions, as the search could choose among a face's endings and add atoms; a real contact with fewer to draw on could have another barrier", "at electron barriers under 0.11 eV the Fermi level is inside r²SCAN's own conduction band, whose electrons may hold the barrier up", "the search could add or remove atoms at the chemical potentials given, as if from a reservoir, and the interface energy includes what that gained; had the two crystals been their only source, with pure elements left over, the same cells would give 2.67 J/m², or less if those elements reacted in turn"]}, "run_times": ["structure search with the learned potential PET-MAD, 6 runs (88 to 249 atoms): 492 to 1,387 s each on 16 vCPUs (AMD EPYC).", "r²SCAN relaxation in our DFT code, 2 runs (97 to 180 atoms): 58 to 266 s each on 16 vCPUs (AMD EPYC).", "r²SCAN single point in our DFT code (97 atoms): 184 s on 16 vCPUs (AMD EPYC).", "r²SCAN single point in our DFT code, 2 runs (180 to 249 atoms): 175 to 432 s each on 60 vCPUs (Intel Xeon).", "r²SCAN relaxation in our DFT code (249 atoms): 324 s on 60 vCPUs (AMD EPYC)."]}